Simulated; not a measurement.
{"formula": "BiSI", "space_group": "Pnma", "property": "relaxed structure and ground state", "method": {"name": "BLYP", "program": "dft", "in_general": "The crystal is relaxed with density functional theory in a plane-wave PAW code, using BLYP, a GGA functional, with spin. DFT starts from a learned potential's guess (PET-MAD or PET-OMat) where that lies near the starting structure, and from the starting structure too where the guess goes far. A few collinear magnetic orders are tried wherever a moment survives, and the relaxation keeps the starting symmetry unless such an order lowers it. All this is at 0 K, for perfectly ordered crystals, without zero-point energy, spin–orbit coupling, a Hubbard U or long-range dispersion forces.", "caveats": ["Spin–orbit coupling, which is left out, may narrow this gap. In our tests on 266 insulators with bismuth, pooled over methods from PBE and r²SCAN to hybrids and G₀W₀, it took 0.45 eV off the gap in the median, and up to 1.7."]}, "caution": "Some of these results are doubtful; see the notes after them.", "structure": {"cell": {"a": 10.467, "b": 4.371, "c": 13.346}, "sites": [["Bi", "4c", 0.0475, 0.25, 0.1186], ["S", "4c", 0.3527, 0.25, 0.503], ["I", "4c", 0.5829, 0.25, 0.765]], "relaxed_in": "BLYP", "starting_structure": "a measured one from the Crystallography Open Database", "before_relaxation": {"space_group": "Pnma", "cell": {"a": 8.46, "b": 4.14, "c": 10.15}, "sites": [["Bi", "4c", 0.13, 0.25, 0.127], ["S", "4c", 0.325, 0.25, 0.46], ["I", "4c", 0.48, 0.25, 0.82]]}}, "values": {"volume_Å3_per_atom": 50.89, "density_g_per_cm3": 4.0, "formation_energy_eV_per_atom": -0.4, "band_gap_eV": 1.85, "least_direct_gap_eV": 1.87, "magnetic_order": "none"}, "measured": ["The calculation began from the structure of COD 1535800 (Dönges, Zeitschrift für anorganische und allgemeine Chemie 263, 112, 1950)."], "notes_on_the_results": {"notes": ["Relaxed BiSI: space group Pnma, 12 atoms in the primitive cell, 50.89 Å³ per atom, 4.00 g/cm³", "Neighbours: Bi has 3 S (1 at 2.61 and 2 at 2.87 Å) and 2 I at 3.23 Å [BiS₃I₂ square pyramid]. S has 3 Bi (1 at 2.61 and 2 at 2.87 Å). I has 2 Bi at 3.23 Å (85° apart). The shortest Bi–Bi distance is 3.97 Å.", "The strongest bonds, judged by their lengths, form chains, and the shortest contact between those is S–I at 4.19 Å.", "DFT ends in this structure both from the starting structure and from a learned potential's guess.", "Formation energy: −0.400 eV per atom, from rhombohedral Bi (space group R-3m), orthorhombic S₈ (space group Fddd) and solid I₂ (space group Cmce).", "Magnetism: no moments survive from a start with parallel spins.", "Band gap (BLYP): 1.85 eV, indirect, from a point near k = (0, 0.14, 0) to Γ. At their nearest, the two edges' k-points lie 0.21 Å⁻¹ apart. The least direct gap is 1.87 eV, at Γ. Spin–orbit coupling, which is left out, may narrow this gap. In our tests on 266 insulators with bismuth, pooled over methods from PBE and r²SCAN to hybrids and G₀W₀, it took 0.45 eV off the gap in the median, and up to 1.7. Here k is in the reciprocal axes of the conventional cell."], "on_the_method": {"caveats": ["Its layers, chains or molecules are all but unbound in this functional, so its volume probably depends on where the relaxation stopped."]}}, "run_times": {"this_calculation": ["BLYP single point, 2 runs (12 atoms, 36 k-points, spin-polarised): 20 s each on 4 vCPUs (Intel Xeon).", "BLYP relaxation, 4 runs (12 atoms): from 12 s (12 k-points, 2 steps) to 43 s (36 k-points, 14 steps) on 4 vCPUs, summing to 1.8 min.", "BLYP relaxation (12 atoms, 72 k-points, 2 steps): 20 s on 16 vCPUs (Intel Xeon).", "BLYP single point with band energies, 2 runs (12 atoms, 20 k-points): 11 s (bands at 11 k-points) and 28 s (bands at 46 k-points) on 4 vCPUs (Intel Xeon).", "Together these used 18 vCPU-minutes."]}}